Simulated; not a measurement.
{"formula": "Sr2MnMoO6", "space_group": "P1", "property": "relaxed structure and formation energy", "method": {"name": "r²SCAN+U (U = 1.7 eV on Mn and 2.7 eV on Mo)", "program": "dft", "known_error": "On oxides and halides with a U in our tests, it missed measured formation enthalpies by 0.03 eV per atom and volumes by 1% on average. Its competing phases and elements may have used any of our builds. Put on one zero, their energies agreed within 0.13 meV per atom in nine of ten, but about one magnetic run in fifty ended in another state."}, "notes": ["DFT took every step of the relaxation. No distortion of lower symmetry was looked for, except any that an order of spins or orbitals brings, so the crystal may be unstable against one.", "The hull is built from a list of measured and predicted phases of these elements, in the same method. Most of those were relaxed by a learned potential and then loosely by DFT, which in a few left the potential's cell as it was.", "The energies of the metals with a U, and of O₂, F₂ and Cl₂, each have a shift that is fitted to measured formation enthalpies.", "A label such as Sr1 counts that element's sites, in the structure's order.", "The formation energy is relative to fcc Sr (ferromagnetic in r²SCAN, unlike the real metal; the moments lower that metal by about 8 meV per Sr atom), Mn's fitted energy, Mo's fitted energy and O₂'s fitted energy.", "Its gap is called direct or indirect in the zone of the magnetic cell, which is twice as large as the crystal's primitive cell and folds its bands.", "The gap in r²SCAN+U may be too narrow, but a U on Mo or W can also open a gap in a crystal that is really a metal.", "r²SCAN+U can choose the wrong magnetic order, or give one to a crystal that really has none."], "caution": "Some of these results are doubtful; see the notes after them.", "values": {"formation_energy_eV_per_atom": -2.627, "energy_above_hull_meV_per_atom": 23, "band_gap_eV": 0.66, "gap_is_direct": false, "least_direct_gap_eV": 0.81, "density_g_per_cm3": 5.67, "volume_Å3_per_atom": 12.37, "magnetic_order": "antiferromagnetic", "kind_of_order_is_decided_in_this_method": true, "net_moment_μB_per_formula_unit": 0.0, "dimensions_of_bonding": 3, "is_polar": true, "nearest_neighbours_Å": {"Mo–O": 1.85, "Mn–O": 1.91, "Sr–O": 2.52}, "neighbours": {"Sr1, Sr2, Sr3 and Sr4": "12 O at 2.52 to 3.18 Å [distorted SrO₁₂ cuboctahedron]", "Mn1 and Mn2": "6 O at 1.91 to 2.24 Å [MnO₆ octahedron, uneven bonds, angles 87 to 93°]", "Mo1 and Mo2": "6 O at 1.85 to 2.08 Å [MoO₆ octahedron, uneven bonds, angles 86 to 96°]", "O1, O2, O3 and O12": "1 Mo at 1.85 to 1.93 Å, 1 Mn at 2.14 to 2.24 Å (Mo–O–Mn 161 to 179°) and 4 Sr at 2.54 to 3.07 Å", "O4, O5, O6, O9, O10 and O11": "1 Mn at 1.91 to 1.97 Å, 1 Mo at 1.95 to 2.05 Å (Mn–O–Mo 157 to 167°) and 4 Sr (2 at 2.52 to 2.66 and 2 at 2.98 to 3.18 Å)", "O7 and O8": "1 Mn at 1.91 to 1.98 Å, 1 Mo at 1.97 to 2.08 Å (Mn–O–Mo 167 to 172°) and 4 Sr at 2.55 to 3.02 Å"}, "shortest_distances_of_other_pairs_Å": {"Sr–Mn": 3.33, "Sr–Mo": 3.36, "Sr–Sr": 3.84, "Mn–Mo": 3.87}, "lowest_mixture_of_other_formulas": [{"formula": "Sr2Mn2O5", "space_group": "Pbam", "share_of_atoms": 0.45, "formation_energy_eV_per_atom": -2.611, "structure_is_from": "the Materials Project"}, {"formula": "SrMoO4", "space_group": "I4_1/a", "share_of_atoms": 0.3, "formation_energy_eV_per_atom": -2.678, "structure_is_from": "the Materials Project"}, {"formula": "SrMoO3", "space_group": "P-1", "share_of_atoms": 0.25, "formation_energy_eV_per_atom": -2.637, "structure_is_from": "the Materials Project"}], "energy_above_that_mixture_meV_per_atom": 10, "lower_form_from_a_second_start": {"space_group": "C2/m", "cell": {"a": 9.768, "b": 5.643, "c": 5.71, "beta": 125.39}, "sites": [["Sr", "4i", 0.2498, 0, 0.7438], ["Mn", "2a", 0, 0, 0], ["Mo", "2d", 0, 0.5, 0.5], ["O", "4i", 0.2645, 0, 0.1951], ["O", "8j", 0.0375, 0.2612, 0.3033]]}}, "measured": ["Measured on Sr2MnMoO6 ((NH4)3FeF6 type, Fm-3m): density 5.516 g/cm³ (X-ray density).", "Measured on Sr2MnMoO6 (P21/c): volume 12.81 Å³/atom (diffraction)."], "structure": {"cell": {"a": 5.529, "b": 5.594, "c": 9.631, "alpha": 74.64, "beta": 74.27, "gamma": 60.89}, "sites": [["Sr", "1a", 0, 0, 0], ["Sr", "1a", 0.2262, 0.2871, 0.243], ["Sr", "1a", 0.4681, 0.5438, 0.4946], ["Sr", "1a", 0.7391, 0.7711, 0.7495], ["Mn", "1a", 0.1092, 0.1498, 0.6228], ["Mn", "1a", 0.6091, 0.6505, 0.1226], ["Mo", "1a", 0.377, 0.3838, 0.8697], ["Mo", "1a", 0.8402, 0.9204, 0.3746], ["O", "1a", 0.0317, 0.4432, 0.9863], ["O", "1a", 0.2071, 0.8339, 0.259], ["O", "1a", 0.2476, 0.7499, 0.7548], ["O", "1a", 0.295, 0.2562, 0.7214], ["O", "1a", 0.4298, 0.0315, 0.4733], ["O", "1a", 0.4607, 0.5205, 0.0169], ["O", "1a", 0.5368, 0.9824, 0.9843], ["O", "1a", 0.7026, 0.2965, 0.2604], ["O", "1a", 0.7614, 0.2834, 0.7676], ["O", "1a", 0.7712, 0.7678, 0.228], ["O", "1a", 0.9076, 0.0642, 0.5204], ["O", "1a", 0.9398, 0.5781, 0.4945]], "relaxed_in": "r²SCAN+U (U = 1.7 eV on Mn and 2.7 eV on Mo)", "before_relaxation": {"source": "a calculated one from the Alexandria database", "space_group": "Cc", "cell": {"a": 9.712, "b": 5.717, "c": 9.788, "beta": 107.78}, "sites": [["Sr", "4a", 0, 0.2315, 0], ["Sr", "4a", 0.2482, 0.2677, 0.7487], ["Mn", "4a", 0.1235, 0.2464, 0.3736], ["Mo", "4a", 0.3745, 0.2295, 0.1233], ["O", "4a", 0.0079, 0.4805, 0.2251], ["O", "4a", 0.011, 0.0315, 0.7329], ["O", "4a", 0.2289, 0.0316, 0.5264], ["O", "4a", 0.2408, 0.4532, 0.0134], ["O", "4a", 0.279, 0.2509, 0.2829], ["O", "4a", 0.4686, 0.2125, 0.9659]]}}, "notes_on_the_results": {"notes": ["The crystal's relaxation began in space group Cc with 20 atoms in the primitive cell, and didn't keep that symmetry.", "Through its 12 O, each Sr shares faces with 6 Sr, 4 Mn and 4 Mo, and corners with 12 Sr. Through its 6 O, each Mn shares faces with 8 Sr, and corners with 6 Mo. Through its 6 O, each Mo shares faces with 8 Sr, and corners with 6 Mn.", "Started from a learned potential's guess instead, DFT relaxes the crystal into another form, with space group C2/m and 12.83 Å³ per atom, which is 21 meV per atom lower. That form is antiferromagnetic, with moments of up to 4.15 μB within atomic spheres.", "Neighbours in that form: Sr has 11 O at 2.50 to 3.09 Å [1 more O at 3.22 Å]. Mn has 6 O at 2.14 Å [MnO₆ octahedron]. Mo has 6 O at 1.92 Å [MoO₆ octahedron]. O1 has 1 Mo at 1.92 Å, 1 Mn at 2.14 Å (Mo–O–Mn 157°) and 3 Sr (1 at 2.50 and 2 at 2.86 Å). O2 has 1 Mo at 1.92 Å, 1 Mn at 2.14 Å (Mo–O–Mn 163°) and 4 Sr (2 at 2.60 to 2.62 and 2 at 3.04 to 3.09 Å). The shortest Sr–Mo distance is 3.44 Å, Sr–Mn 3.45 Å, Sr–Sr 3.97 Å and Mn–Mo 3.98 Å.", "The other values and the later notes are of the crystal, and not of that form.", "The crystal lies 23 meV per atom above another structure of this formula, a measured one (COD 1532956) in space group P2_1/c. That structure has a formation energy of −2.651 eV per atom and 12.8 Å³ per atom, and is listed with 20 atoms in its primitive cell. On its own mesh of k-points, that structure's gap is 1.0 eV in r²SCAN+U (a full calculation may find another magnetic order, and a gap that differs by about 1 eV).", "Against the structure on which the magnetic orders were first compared, the lowest one's relaxation shifts atoms by up to 0.29 Å.", "Occupations of the d shells' natural orbitals, out of 1 for each spin, with U = 1.7 eV on Mn and 2.7 eV on Mo: Mn2, majority 0.99 × 3, 0.97, 0.44 and minority 0.24, 0.14, 0.12, 0.09, 0.08; Mn1, majority 0.99 × 3, 0.97, 0.48 and minority 0.23, 0.14, 0.10, 0.09, 0.08; Mo2, majority 0.94, 0.40, 0.38, 0.36, 0.35 and minority 0.39, 0.37, 0.32, 0.31, 0.26; Mo1, majority 0.96, 0.41, 0.36 × 2, 0.35 and minority 0.38, 0.37, 0.32, 0.31, 0.26.", "The electrons with a U may settle in several states, and this is the lowest that a search found in this cell."]}, "run_times": {"relaxation_and_ground_state": ["The learned potential PET-OMat, first guess at the structure, which DFT may not use (20 atoms): 9 s on 4 vCPUs (AMD EPYC).", "r²SCAN+U single point, 3 runs (20 atoms, 32 k-points, spin-polarised): 43 to 47 s each on 4 vCPUs (Intel Xeon), summing to 2.2 min.", "r²SCAN+U single point, 103 runs (spin-polarised): from 7 s (20 atoms, 72 k-points, light settings) to 2.4 min (40 atoms, 84 k-points) on 16 vCPUs, summing to 85 min.", "r²SCAN+U relaxation, 20 runs (spin-polarised): from 23 s (20 atoms, 192 k-points, 2 steps) to 12 min (40 atoms, 40 k-points, 17 steps) on 16 vCPUs, summing to 53 min.", "r²SCAN+U search for the lowest filling of the orbitals, 2 runs (20 atoms, spin-polarised, light settings): 2.8 min (12 k-points) and 5.4 min (15 k-points) on 4 vCPUs (Intel Xeon).", "r²SCAN+U search for the lowest filling of the orbitals (40 atoms, 8 k-points, spin-polarised, light settings): 11 s on 16 vCPUs (AMD EPYC).", "r²SCAN+U single point (20 atoms, 32 k-points, spin-polarised): 18 s on 16 vCPUs (AMD EPYC).", "r²SCAN+U single point with band energies, 3 runs (40 atoms, 84 k-points, spin-polarised): from 3.1 min (bands at 30 k-points) to 5.6 min (bands at 129 k-points) on 16 vCPUs (Intel Xeon), summing to 13 min.", "Together these used 41 vCPU-hours."]}}